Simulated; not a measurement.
{"formula": "CaZrS3", "space_group": "Pnma", "property": "point defect", "of": {"defect": "interstitial Zr"}, "method": {"name": "r²SCAN supercell at one k-point, searched from several starting structures in PBEsol, corrected for its size, and set against HSE06's band edges", "program": "VASP 6.6.1, with our DFT code for the band edges and the permittivity, and pydefect 0.10.1 for the correction"}, "notes": ["Charges from +4 to 0 were calculated, in a supercell of 60 atoms whose images lie 9.6 Å apart. There, at one mean-value k-point, away from Γ, VASP relaxed 13 defect structures with PBEsol, and then, with r²SCAN, the best at each charge that the defect held. A relaxation stops, often at its first step in the second functional, once it is predicted to gain under 4 meV more in the first or 8 meV in the second, and that gain is counted. One that runs out of steps may have up to 50 meV left. The size correction (after Kumagai and Oba) uses a static permittivity of 45 to 46 by axis.", "The remaining notes are on the crystal's structure and ground state.", "The gap in r²SCAN is typically 20 to 30% too narrow, by our tests."], "caution": "Some of these results are doubtful; see the notes after them.", "structure": {"cell": {"a": 7.056, "b": 9.623, "c": 6.556}, "sites": [["Ca", "4c", 0.0921, 0.25, 0.4671], ["Zr", "4a", 0, 0, 0], ["S", "4c", 0.4648, 0.25, 0.6253], ["S", "8d", 0.1904, 0.5635, 0.683]], "relaxed_in": "r²SCAN", "starting_structure": "a calculated one from the Materials Project"}, "values": {"host_band_gap_eV": 2.03, "stable_charges": [4, 3, 2, 1, 0], "further_charges_may_be_stable": true, "transition_levels": [{"charges": "+4/+3", "above_valence_band_eV": 1.45, "below_conduction_band_eV": 0.58, "kind": "electron localised at the defect"}, {"charges": "+3/+2", "above_valence_band_eV": null, "below_conduction_band_eV": null}, {"charges": "+2/+1", "above_valence_band_eV": 1.89, "below_conduction_band_eV": 0.14}, {"charges": "+1/0", "above_valence_band_eV": null, "below_conduction_band_eV": null}], "formation_energy_with_fermi_level_at_valence_band_top_eV": {"+4": -3.81, "+3": -2.36, "+2": -0.67, "+1": 1.22, "0": null}, "formation_energy_with_fermi_level_in_mid_gap_eV": 0.24, "growth_for_these_energies": {"favours_the_defect": "most", "chemical_potentials_from_elements_at_0_K_eV": {"Zr": -2.65}, "in_equilibrium_with": ["the phases into which the crystal would decompose, in its place", "solid ZrS₂ from the Materials Project", "solid Ca₆ZrS₈ from our own calculations", "solid CaZr₄S₈ (structure by analogy)"]}, "opposite_growth": {"chemical_potentials_from_elements_at_0_K_eV": {"Zr": -4.79}, "in_equilibrium_with": ["the phases into which the crystal would decompose, in its place", "solid ZrS₂ from the Materials Project", "solid ZrS₃ from the Materials Project"], "adds_to_formation_energy_eV": 2.14}, "unpaired_electrons": {"+4": 0, "+3": 1, "+2": null, "+1": 1}, "capture_of_a_carrier": {"charge_before": 3, "captures": "hole", "zero_phonon_line_eV": 1.45, "relaxation_energy_eV": 0.46, "mean_phonon_energy_meV": 33, "huang_rhys_factor": 13.9, "classical_barrier_to_nonradiative_capture_eV": 0.53, "emission_peak_if_radiative_eV": 0.99, "emission_width_at_300_K_eV": 0.39}}, "ground_state": {"method": "r²SCAN", "program": "our DFT code", "energy_above_hull_meV_per_atom": 29, "magnetic_order": "none"}, "notes_on_the_results": {"notes": ["Aligned by the mean electrostatic potential, HSE06's valence-band top lies 0.33 eV below r²SCAN's, and its conduction-band bottom 0.15 eV above r²SCAN's, whose gap is 1.55 eV with the supercell's settings. Unless it is said below, a deep level stays put while those edges move, so its depth changes by that edge's shift.", "At the level (+4/+3) the electron is localised on a pair of Zr that were 3.41 Å apart. Its energy is taken from the orbital that it fills, in the distorted cell with that orbital empty, since r²SCAN would spread it out, and moves with the conduction-band bottom from r²SCAN to HSE06. The level (+3/+2) isn't settled, since if the localised electron comes out too deep, it comes out too near the conduction band. The crossing (+4/+2) doesn't depend on that, and lies 1.57 eV above the valence-band top. The level (+1/0) isn't given: a further electron may well be held like the one before it, but this method can't show how deeply. It isn't known whether the defect can turn negative.", "At a charge of +4, it has 4 S at 2.35 to 2.54 Å, and one Ca atom has moved 0.8 Å away from it. At a charge of +2, with two unpaired electrons and 77% of the atoms' spin on three Zr, it has 5 S at 2.42 to 2.94 Å, and one Ca atom has moved 0.7 Å away from it. At a charge of +1, with one unpaired electron and 68% of the atoms' spin on two Zr, it has 5 S at 2.45 to 2.84 Å, and one Ca atom has moved 0.7 Å away from it. At a charge of +3 the defect has the localised electron. It is shared by two Zr, which close from 3.41 to 3.17 Å and hold 35% and 27% of its orbital.", "These energies put the crystal 29 meV per atom above its competing phases of other formulas, which is within the functional's error, so it is taken as level with them, which narrows the chemical potentials' range or fixes them. From its element at 0 K, whatever else that would form, it costs 2.65 eV less.", "At a charge of +3 the defect can capture a hole from the valence-band top, which frees 1.45 eV. The atoms then move, by 2.6 amu^½ Å in mass-weighted distance, and give 0.46 eV to phonons, so the emission peaks at 0.99 eV. Of that relaxation, 0.18 eV is the correction for the cell's size, mostly for the ions' polarisation beyond it. The motion and its forces are only those within the cell. By the forces that set off that motion, the phonons' mean energy is 33 meV, and so the Huang–Rhys factor is 14. That makes the band 0.29 eV wide at half its height in the cold, and 0.39 eV at 300 K. The two states' parabolas cross 0.53 eV up, which is the classical barrier to capture without light. Any error in HSE06's gap passes into these energies. Stiff modes rule the phonons' mean energy, so the Huang–Rhys factor is a lower bound. In our tests in GaN, this method's emission peaks were 0.15 to 0.9 eV too low.", "Where Zr has a partly filled d or f shell, its levels are less sure, since r²SCAN misplaces such a shell. The spin isn't settled, since with no unpaired electrons the charge of +2 lies only about 0.06 eV higher than with two.", "These further numbers aren't settled. By r²SCAN's own states, at +4, +3, +2, +1 and 0, without the trapped one, (+1/0) lies 0.32 eV inside the conduction band. A carrier in a wide orbital is counted from its band edge there, and moves with it from r²SCAN to HSE06. The energy of so spread an electron depends on the cell. At its one k-point, the perfect crystal's lowest empty level lies 0.31 eV above the conduction-band bottom.", "These numbers aren't settled, and are only for information. With the Fermi level at the valence-band top, the formation energy came out at 3.25 eV or less at a charge of 0. A bound isn't a run's energy, but that of the next charge with a weakly bound carrier added. Counted from the valence-band top, the runs put the level (+3/+2) at 1.70 eV.", "With the Fermi level less than 0.95 eV above the valence-band top its energy is below zero, so it would form until it had pushed the Fermi level back.", "The size correction reaches 1.5 eV, so the energy at a charge of +4 is less sure. The charges +3 and +2 are stable by 0.12 eV at most, which is within this method's error, so they may not all be stable. Each charge's spin was chosen at a k-point that splits degenerate levels, and in PBEsol unless another came close there, so a higher one may be the true one. Only its likeliest places were calculated, so a lower one may have been missed. Only the nearest neighbours are listed, so longer bonds may be left out."], "on_the_method": {"known_error": "This sort of defect wasn't checked systematically, but donors' levels deeper than 0.1 eV were 0.4 eV from measured ones on average, and anion vacancies' 0.6 eV; formation energies were 0.5 eV off for Schottky and Frenkel pairs, nearly all in halides, and a like calculation of neutral oxygen vacancies was 0.8 eV off."}}, "run_times": {"this_property": ["Our DFT code, r²SCAN single point (20 atoms, 24 k-points): 12 s on 4 vCPUs (AMD EPYC).", "Our DFT code, HSE06 single point with band energies (20 atoms, 24 k-points, bands at 5 k-points): 3.0 min on 16 vCPUs (AMD EPYC).", "Our DFT code, r²SCAN single point with band energies (20 atoms, 54 k-points, bands at 4 k-points): 20 s on 4 vCPUs (AMD EPYC).", "Our DFT code, r²SCAN DFPT Γ-point phonons, permittivity and Born charges with their ground state (20 atoms, 36 k-points, 210-point k-mesh for the density and further k-points of its own for the field's response): 2.6 min on 16 vCPUs (AMD EPYC).", "pydefect, finite-size charge corrections, 21 runs: 2 to 4 s each on 4 vCPUs (Intel Xeon), summing to 47 s.", "Its runs, timed or not, include those on the perfect crystal, and any on an element, but not those behind its hull of competing phases."]}}